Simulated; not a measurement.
{"formula": "WO3", "space_group": "P2_1/c", "property": "a calculation that gave no result", "of": "the paramagnet's gap, local moments and mass enhancement, from its d electrons' repulsion", "method": {"name": "DFT+DMFT, starting from the crystal as relaxed in r²SCAN", "program": "Quantum ESPRESSO 7.5", "settings": {"double_counting": "following", "bands": "pbesol", "kelvin": 600, "anion_u": true}, "in_general": "Dynamical mean-field theory solves open d shells' density–density repulsion by quantum Monte Carlo, without magnetic order, spin–orbit coupling or correlations between atoms. It starts from DFT, with a fixed U lowering anions' p levels. U is from linear response (±0.5 eV), and J 70% of the atom's. Gaps are mostly within 1 eV of measurement (Fe₂O₃'s is nearly doubled), γ within about threefold. Some Mott insulators stay metallic. This calculation starts from PBEsol's bands. In our tests its gaps on r²SCAN's and PBEsol's bands differed by up to about 0.8 eV, either way. On r²SCAN's its γ was lower in 9 of 10 metals, typically by 15%, and so further below measurement in 8. On r²SCAN's bands over a third of the high-spin oxides of Mn, Fe and Co didn't settle, and so got no values. On PBEsol's, the fluoride MnF₂'s gap is 2 to 4 eV too narrow. Quantum ESPRESSO gives the bands and U. TRIQS gives the orbitals and lattice sums, and w2dynamics the Monte Carlo, which TRIQS repeats. Our own scripts run the loop, fit the self-energy, and derive gaps, masses and γ."}, "notes": ["Its times may leave out other runs that it had begun."], "structure": {"cell": {"a": 7.341, "b": 7.554, "c": 10.603, "beta": 133.12}, "sites": [["W", "4e", 0.0331, 0.0301, 0.2807], ["W", "4e", 0.4688, 0.5255, 0.7168], ["O", "4e", 0.0229, 0.2406, 0.7352], ["O", "4e", 0.2134, 0.0107, 0.9951], ["O", "4e", 0.2237, 0.0356, 0.5055], ["O", "4e", 0.2787, 0.5339, 0.2787], ["O", "4e", 0.2801, 0.5336, 0.7807], ["O", "4e", 0.5025, 0.7405, 0.2205]], "relaxed_in": "r²SCAN", "starting_structure": "a measured one from the Crystallography Open Database"}, "notes_on_the_results": {"notes": ["In PBEsol without spin, the d shells of W1 and W2 have under 0.25 states in the nearest 1.5 eV of the filled bands or of the empty ones. That is this method's cut-off, so it finds no open shell to correlate."]}, "run_times": {"this_calculation": ["Quantum ESPRESSO, PBEsol ground state with its orbital projections (32 atoms): 84 s on 16 vCPUs (AMD EPYC)."]}}